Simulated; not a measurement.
{"step": "H2* + Br* → HBr* + H*", "face": "β-Mo₂N(001)", "about": "Part of a network of reactions for the thermal atomic layer deposition of Mo2N on itself. The slab was cut from the crystal at rev-vdW-DF2's lattice (a = 4.244, c = 7.987 Å), and is 10.3 Å thick, with its lowest 67% of atoms held and Mo and N outermost. In rev-vdW-DF2 it had the lowest surface energy of 12 endings with the film's own formula, of 8 low-index faces that aren't polar, each in its smallest cell. In rev-vdW-DF2's tests of this slab with Cl, CO and an adatom, a finer k-mesh than the energies' moved an energy of adsorption by up to 0.03 eV (1.3%), a wider cell (where the site was the same) by 0.01 eV (0.4%), and more held layers by 0.01 eV (0.6%), where the percentages are of those energies' mean size. In rev-vdW-DF2 3.5% of the bulk crystal's phonon modes are imaginary, down to 125i cm⁻¹, so it may distort, though this slab didn't. By that functional's static energies this ending would take up more N wherever the film is stable, so a lone fragment here binds to a face that would probably be partly covered. Vibrations are taken on a rigid slab, so by the reduced mass the stretch of a bond to one of its N, other than H's, can be a quarter or more too low. The film is taken to be this form of the crystal, though it may grow in another, or be amorphous.", "method": "Plane-wave PAW DFT in our DFT code. rev-vdW-DF2 made the structures and vibrations, from starts that learned potentials proposed, and r²SCAN+rVV10, optB88-vdW and RPBE are single points on those structures. optB88-vdW is close kin to rev-vdW-DF2, so their agreement shows little, and RPBE has no dispersion, so it binds large fragments too weakly. A star marks what is adsorbed. Each fragment is alone in its cell on a clean face, where a film that grows is crowded and rough. Energies are electronic, with no zero-point energy unless they say so. The slab is Mo72N36, with its lowest 72 atoms held, in a cell of 1.08 nm² by 25 Å, with a dipole correction. Its k-mesh is 2×2 shifted for structures and 3×3 shifted for energies, which are extrapolated from a Gaussian smearing of 0.2 eV. Each energy had a search for lower electronic states. rev-vdW-DF2's also tested for a magnet, and the other methods have spin only where it found one. Reactants and products are each at their lowest found, and apart, from runs that aren't among those timed here. For a metal complex that any cycle doses, a whole silane, H2, O2, O3 and N2O, that is only among the forms in which it lands from the gas.", "search": "The learned potential PET-MAD began 36 scans and 80 guesses with the bonds half made, and refined the lowest.", "known_errors": ["Against 9 binding energies of H, O and small molecules on Ru, Rh and Ir, derived from measurements, the mean absolute error was 0.33 eV (29% of the mean size) in rev-vdW-DF2, 0.49 (43%) in r²SCAN+rVV10, 0.33 (29%) in optB88-vdW and 0.29 (25%) in RPBE. In rev-vdW-DF2, all of them were too strong. RPBE's error is mostly that of NH₃ and two alkanes, which it binds too weakly or not at all. In rev-vdW-DF2, 7 differences between them of over 0.2 eV (0.61 on average) were 25% off, and 100% had the right sign. So rev-vdW-DF2 missed our pass mark (0.2 eV and 25%, with differences under 50% off and 85% right in sign). Trends between faces are barely tested. No measured case had a halogen, a precursor or a large ligand, or was on Mo or a compound.", "A random 162 steps were searched again on PET-MAD alone, about three times as hard and from another seed. In rev-vdW-DF2 its top was over 0.1 eV lower (about 14% of a typical barrier) in 24, and that much higher in 11. Only 10 of the lower ones were converged saddles that lead to the products, and those were at most 0.5 eV lower.", "As a test of the program alone, VASP made r²SCAN+rVV10 single points on the same structures for 1099 steps of smaller fragments without spin. Its barriers differed from our DFT code's by a mean 0.004 eV (0.6% of their mean size), and by at most 0.03."], "outcome": "Its barrier is unknown, which doesn't show that the step is slow. The search with the potential found no path from these reactants to these products.", "reaction_energy_eV": {"rev-vdW-DF2": 1.84, "r²SCAN+rVV10": 2.04, "optB88-vdW": 1.9, "RPBE": 1.68, "range": "0.36 eV, 19% of their mean size (0.20 eV without RPBE)", "signs": "agree"}, "run_times": ["a search for a fragment's poses with the learned potential PET-MAD (110 atoms): 193 s on 16 vCPUs (Intel Xeon).", "a search for a step's saddles with the learned potential PET-MAD (111 atoms): 1,254 s on 16 vCPUs (AMD EPYC)."]}